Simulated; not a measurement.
{"formula": "Mo3Se4S2", "space_group": "P3m1", "property": "point defect", "of": {"defect": "Se vacancy", "site": ["Se", "1b", "1/3", "2/3", 0.084]}, "method": {"name": "r²SCAN+rVV10 supercell at one k-point, searched from several starting structures in PBEsol, corrected for its size, and set against HSE06's band edges", "program": "VASP 6.6.1, with our DFT code for the band edges and the permittivity, and pydefect 0.10.1 for the correction", "known_error": "Seven anion vacancies' levels were 0.6 eV from measured ones on average; formation energies were 0.5 eV off for Schottky and Frenkel pairs, nearly all in halides, and a like calculation of neutral oxygen vacancies was 0.8 eV off."}, "caution": "Some of these results are doubtful; see the notes after them.", "structure": {"cell": {"a": 3.258, "c": 19.924}, "sites": [["Mo", "1a", 0, 0, 0], ["Mo", "1a", 0, 0, 0.3496], ["Mo", "1b", "1/3", "2/3", 0.6691], ["Se", "1a", 0, 0, 0.5852], ["Se", "1a", 0, 0, 0.7532], ["Se", "1b", "1/3", "2/3", 0.084], ["Se", "1b", "1/3", "2/3", 0.916], ["S", "1b", "1/3", "2/3", 0.2729], ["S", "1b", "1/3", "2/3", 0.4265]], "relaxed_in": "r²SCAN+rVV10", "starting_structure": "a calculated one from the Alexandria database"}, "values": {"host_band_gap_eV": 0.86, "stable_charges": [0], "further_charges_may_be_stable": true, "transition_levels": [], "formation_energy_with_fermi_level_at_valence_band_top_eV": {"0": 1.66}, "formation_energy_with_fermi_level_in_mid_gap_eV": 1.66, "growth_for_these_energies": {"favours_the_defect": "most", "chemical_potentials_from_elements_at_0_K_eV": {"Se": -1.13}, "in_equilibrium_with": ["the phases into which the crystal would decompose, in its place", "elemental Mo", "solid MoSe₂ from the Materials Project"]}, "opposite_growth": {"chemical_potentials_from_elements_at_0_K_eV": {"Se": 0.0}, "in_equilibrium_with": ["the phases into which the crystal would decompose, in its place", "elemental Se"], "adds_to_formation_energy_eV": 1.13}}, "ground_state": {"method": "r²SCAN+rVV10", "program": "our DFT code", "energy_above_hull_meV_per_atom": 20, "magnetic_order": "none"}, "notes_on_the_results": {"notes": ["Charges from +2 to 0 were calculated, in a supercell of 81 atoms whose images lie 9.8 Å apart. There, at one mean-value k-point, away from Γ, VASP relaxed seven defect structures with PBEsol, and then, with r²SCAN+rVV10, the best at each charge that the defect held. A relaxation stops, often at its first step in the second functional, once it is predicted to gain under 4 meV more in the first or 8 meV in the second, and that gain is counted. One that runs out of steps may have up to 50 meV left. The size correction (after Kumagai and Oba) uses a static permittivity taken as 5.6 to 15.5 by axis. In our DFT code's perturbation theory with r²SCAN a polar vibration is too near zero in frequency to fix the permittivity, and that vibration is taken as real and very soft. Of three sites it is on the one that is lowest at a charge of +2, by 0.18 and 0.20 eV in PBEsol. Its other charges were started only there, and on another site its levels may differ. Of the four sites that Se has, only three were calculated.", "Aligned by the mean electrostatic potential, HSE06's valence-band top lies 0.23 eV below r²SCAN+rVV10's, and its conduction-band bottom 0.05 eV above r²SCAN+rVV10's, whose gap is 0.58 eV with the supercell's settings. Unless it is said below, a deep level stays put while those edges move, so its depth changes by that edge's shift.", "The defect is neutral at every Fermi level, with no level in the gap.", "At a charge of 0, its 3 nearest Mo (at first 2.52 Å away) move about 0.05 Å inwards.", "These energies put the crystal 19 meV per atom above its competing phases of other formulas, which is within the functional's error, so it is taken as level with them, which narrows the chemical potentials' range or fixes them.", "No run was made at a negative charge, since the search stops where PBEsol shows no level of the defect's own for more electrons, so such a state isn't ruled out.", "The remaining notes are on the crystal's structure and ground state.", "The crystal lies 20 meV per atom above another structure of this formula, one from our own calculations in space group Cmcm.", "At its size, the gap in r²SCAN+rVV10 is typically 20 to 40% too narrow, by our tests, and can be under half the real one."]}, "run_times": {"this_property": ["Our DFT code, r²SCAN single point, 2 runs (9 atoms): 12 s (98 k-points) and 15 s (288 k-points) on 4 vCPUs (AMD EPYC).", "Our DFT code, r²SCAN single point with band energies, 3 runs (9 atoms, 144 k-points): from 11 s (bands at 9 k-points) to 27 s (bands at 105 k-points) on 4 vCPUs (AMD EPYC), summing to 55 s.", "Our DFT code, HSE06 single point with band energies (9 atoms, 144 k-points, bands at 2 k-points): 2.6 min on 16 vCPUs (Intel Xeon).", "Our DFT code, HSE06 single point (9 atoms, 144 k-points): 35 s on 16 vCPUs (AMD EPYC).", "Our DFT code, r²SCAN single point with band energies (9 atoms, 144 k-points, bands at 4 k-points): 8 s on 4 vCPUs (Intel Xeon).", "Our DFT code, r²SCAN DFPT Γ-point phonons, permittivity and Born charges with their ground state (9 atoms, 288 k-points, further k-points of its own for the field's response): 38 s on 16 vCPUs (AMD EPYC).", "pydefect, finite-size charge corrections, 5 runs: 2 s each on 4 vCPUs, summing to 10 s.", "Its runs, timed or not, include those on the perfect crystal, and any on an element, but not those behind its hull of competing phases."]}}